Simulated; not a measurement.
{"formula": "CuZnPdO4", "space_group": "Imma", "property": "phonon spectrum", "method": {"name": "harmonic phonons by finite displacements in r²SCAN", "program": "The DFT code for the forces and phonopy 4.13 for the interpolation, with our own scripts for the force constants and sums", "known_error": "In our tests of r²SCAN on magnetic insulators, mostly with a U, the highest optical frequency at Γ, without any longitudinal shift, was typically 1% from the measured one and at worst 35% (17 crystals), and the entropy, which lacks the spins' part, up to 22% too low (4)."}, "notes": ["The force constants are from frozen waves at 6 distinct wavevectors, on a superlattice that is at least 11 Å across.", "Its magnetic state has less symmetry than its space group, as has any distortion that comes with it, which can split modes, and where it makes two kinds of one named point, the softer is listed.", "The LO–TO splitting is from Born charges and ε∞ found by perturbation theory with PBEsol+U, on the crystal as relaxed in PBEsol+U, with a U of 7 eV on Cu, so the longitudinal modes and the highest frequency are less sure than the rest.", "The optical frequencies at Γ are without the shift of the longitudinal modes.", "The sums over the modes are given whether or not the crystal survives to each temperature, and leave out anharmonicity, thermal expansion and the spins' part.", "An instability between the calculated wavevectors could be missed, as could a weak one to a uniform strain.", "The Debye temperature is that of a Debye spectrum with the same mean frequency, and can lie far from the usual one, which rests on the sound waves.", "The dispersion's lines are in the reciprocal axes of the conventional cell, and run from Γ up to the wave that doubles the primitive cell. A point with * is interpolated, which is least sure for the lowest branches, and can make a real mode imaginary. At ζ = 0 the longitudinal modes have their shift for that direction. The moments make some equivalent directions unlike. Each line is only one of those, and its indices don't say which.", "Wavevectors q are in the reciprocal axes of the conventional cell.", "The remaining notes are on the crystal's structure and ground state.", "r²SCAN binds monovalent Cu in oxides too weakly against divalent Cu and the metal, by about 0.1 eV for each Cu atom in our test against measurement. So it makes Cu₂O unstable against CuO and Cu, though the real one is stable.", "r²SCAN can choose the wrong magnetic order, or give one to a crystal that really has none."], "caution": "The crystal's structure or ground state is in some doubt; see the notes after the results.", "structure": {"cell": {"a": 5.684, "b": 5.952, "c": 9.02}, "sites": [["Cu", "4c", 0.25, 0.25, 0.25], ["Zn", "4e", 0, 0.25, 0.6577], ["Pd", "4a", 0, 0, 0], ["O", "8h", 0, 0.0277, 0.2226], ["O", "8i", 0.2358, 0.25, 0.9856]], "relaxed_in": "r²SCAN", "starting_structure": "a calculated one from the Alexandria database"}, "values": {"has_imaginary_modes": false, "highest_frequency_cm-1": 662, "optical_frequencies_at_gamma_cm-1": [110, 144, 148, 152, 157, 159, 161, 174, 184, 194, 222, 236, 267, 279, 300, 310, 320, 344, 383, 408, 411, 481, 485, 488, 498, 504, 506, 516, 524, 538, 542, 544, 554, 565, 572, 600, 600, 620, 626], "highest_longitudinal_frequency_at_gamma_cm-1": 638, "frequencies_at_zone_boundary_cm-1": {"q = (1/2, 0, 1/2)": [71, 72, 107, 117, 138, 144, 148, 164, 174, 175, 181, 188, 223, 227, 231, 264, 267, 285, 297, 336, 381, 399, 400, 431, 468, 487, 488, 492, 496, 503, 529, 535, 537, 539, 544, 547, 559, 571, 583, 598, 601, 662], "q = (0, 0, 1)": [75, 92, 106, 117, 136, 153, 157, 165, 167, 177, 187, 199, 205, 214, 218, 250, 289, 293, 306, 332, 368, 382, 391, 444, 464, 476, 487, 498, 501, 504, 511, 535, 537, 539, 541, 556, 566, 586, 593, 601, 611, 639], "q = (0, 1/2, 1/2)": [76, 92, 102, 103, 121, 147, 157, 166, 181, 181, 185, 185, 207, 221, 226, 243, 247, 311, 325, 339, 346, 358, 365, 456, 468, 486, 494, 503, 512, 517, 522, 529, 536, 553, 559, 564, 567, 575, 600, 602, 615, 634], "q = (1/2, 1/2, 0)": [105, 105, 124, 125, 144, 145, 158, 162, 168, 168, 201, 201, 215, 215, 241, 241, 255, 257, 332, 332, 355, 355, 424, 426, 486, 487, 497, 501, 513, 513, 535, 535, 540, 540, 552, 552, 572, 575, 590, 592, 606, 608]}, "dispersion_cm-1": {"(ζ, 0, 0)": {"ζ = 0": [0, 0, 0, 110, 148, 151, 152, 157, 159, 161, 174, 184, 194, 236, 245, 267, 279, 300, 310, 320, 344, 384, 408, 411, 481, 488, 498, 503, 504, 506, 516, 524, 538, 542, 544, 554, 565, 572, 600, 620, 626, 638], "ζ = 1/2*": [71, 90, 110, 124, 128, 145, 150, 159, 163, 179, 182, 187, 203, 251, 251, 254, 255, 286, 296, 337, 384, 397, 402, 428, 474, 482, 486, 493, 502, 502, 528, 529, 534, 540, 546, 547, 570, 571, 576, 597, 610, 657], "ζ = 1": [75, 92, 106, 117, 136, 153, 157, 165, 167, 177, 187, 199, 205, 214, 218, 250, 289, 293, 306, 332, 368, 382, 391, 444, 464, 476, 487, 498, 501, 504, 511, 535, 537, 539, 541, 556, 566, 586, 593, 601, 611, 639]}, "(0, ζ, 0)": {"ζ = 0": [0, 0, 0, 110, 144, 148, 157, 159, 160, 161, 175, 184, 194, 222, 236, 267, 279, 300, 310, 320, 344, 383, 408, 411, 481, 485, 488, 498, 504, 507, 516, 524, 542, 544, 554, 564, 572, 600, 600, 616, 620, 626], "ζ = 1/2*": [71, 86, 109, 113, 126, 150, 150, 165, 169, 172, 189, 198, 200, 221, 228, 246, 251, 309, 329, 334, 350, 358, 362, 458, 472, 480, 497, 502, 511, 514, 522, 533, 541, 552, 555, 563, 568, 577, 594, 607, 616, 630], "ζ = 1": [75, 92, 106, 117, 136, 153, 157, 165, 167, 177, 187, 199, 205, 214, 218, 250, 289, 293, 306, 332, 368, 382, 391, 444, 464, 476, 487, 498, 501, 504, 511, 535, 537, 539, 541, 556, 566, 586, 593, 601, 611, 639]}, "(0, 0, ζ)": {"ζ = 0": [0, 0, 0, 110, 144, 148, 152, 157, 159, 161, 174, 184, 205, 222, 236, 267, 279, 300, 318, 320, 346, 383, 410, 411, 481, 485, 488, 498, 504, 506, 516, 524, 538, 544, 554, 565, 572, 592, 600, 616, 620, 628], "ζ = 1/2*": [55, 60, 105, 106, 137, 138, 148, 156, 164, 167, 190, 196, 204, 214, 225, 267, 278, 299, 308, 340, 344, 382, 400, 426, 472, 488, 489, 491, 502, 504, 517, 528, 538, 541, 542, 561, 572, 593, 599, 601, 617, 636], "ζ = 1": [75, 92, 106, 117, 136, 153, 157, 165, 167, 177, 187, 199, 205, 214, 218, 250, 289, 293, 306, 332, 368, 382, 391, 444, 464, 476, 487, 498, 501, 504, 511, 535, 537, 539, 541, 556, 566, 586, 593, 601, 611, 639]}}, "density_of_states": {"bin_width_cm-1": 40, "percent_of_modes": [0, 2, 6, 10, 11, 7, 4, 5, 4, 5, 2, 4, 12, 13, 10, 5, 1]}, "mean_frequency_cm-1": 361, "mean_frequency_by_element_cm-1": {"Cu": 215, "Zn": 177, "Pd": 268, "O": 467}, "debye_temperature_of_the_mean_frequency_K": 693, "widest_gap_cm-1": 0, "zero_point_energy_meV_per_atom": 67.2, "vibrational_free_energy_meV_per_atom": {"50 K": 67, "100 K": 66, "200 K": 57, "298 K": 42, "600 K": -41, "1000 K": -207}, "vibrational_entropy_J_per_K_mol_atoms": {"50 K": 1.0, "100 K": 4.2, "200 K": 11.7, "298 K": 18.5, "600 K": 33.5, "1000 K": 45.6}, "isochoric_heat_capacity_J_per_K_mol_atoms": {"50 K": 2.5, "100 K": 7.3, "200 K": 14.8, "298 K": 19.0, "600 K": 23.1, "1000 K": 24.3}, "isochoric_specific_heat_at_298_K_J_per_g_K": 0.444, "mean_on_site_force_constant_N_per_m": {"Cu": 221, "Zn": 147, "Pd": 600, "O": 222}, "rms_displacement_along_one_axis_at_298_K_Å": {"Cu": 0.075, "Zn": 0.078, "Pd": 0.057, "O": 0.076}, "rms_displacement_along_one_axis_at_0_K_Å": {"Cu": 0.04, "Zn": 0.041, "Pd": 0.029, "O": 0.052}, "rms_displacement_by_axis_at_298_K_Å": {"Cu": {"a": 0.073, "b": 0.069, "c": 0.082}, "Zn": {"a": 0.081, "b": 0.075, "c": 0.077}, "Pd": {"a": 0.059, "b": 0.052, "c": 0.059}, "O": {"a": 0.076, "b": 0.071, "c": 0.08}}}, "ground_state": {"method": "r²SCAN", "program": "dft", "energy_above_hull_meV_per_atom": 1, "magnetic_order": "antiferromagnetic"}, "notes_on_the_results": {"notes": ["The zone's boundary is listed only where a wave doubles the cell. The softest mode there has 42% of its kinetic energy on Pd, 20% on O, 19% on Cu and 19% on Zn. Cu moves furthest.", "The spectrum has no gap wider than 6 cm⁻¹.", "The forces are those of its calculated antiferromagnetic order at 0 K.", "The remaining notes are on the crystal's structure and ground state.", "Without a U, the gap in r²SCAN of a compound with moments on an open d shell can be several times too narrow."]}, "run_times": {"this_property": ["r²SCAN single point, 193 runs (spin-polarised): from 73 s (28 atoms, 192 k-points) to 4.4 min (56 atoms, 96 k-points) on 16 vCPUs (AMD EPYC), summing to 9.4 h.", "PBEsol+U single point, 2 runs (28 atoms, 32 k-points, spin-polarised): 23 to 33 s each on 4 vCPUs (AMD EPYC).", "PBEsol+U single point, 2 runs (28 atoms, 144 k-points, spin-polarised): 25 to 33 s each on 16 vCPUs (AMD EPYC).", "PBEsol+U search for the lowest filling of the orbitals (28 atoms, 8 k-points, spin-polarised, light settings): 23 s on 4 vCPUs (AMD EPYC).", "PBEsol+U relaxation (28 atoms, 72 k-points, spin-polarised, 5 steps): 33 s on 16 vCPUs (AMD EPYC).", "PBEsol+U single point with band energies, 3 runs (28 atoms, 144 k-points, spin-polarised): from 34 s (bands at 17 k-points) to 84 s (bands at 150 k-points) on 16 vCPUs (AMD EPYC), summing to 2.7 min.", "PBEsol+U DFPT permittivity and Born charges with their ground state (28 atoms, 75 k-points, further k-points of its own for the field's response, spin-polarised): 2.4 min on 16 vCPUs (AMD EPYC).", "phonopy, phonon spectrum and thermal properties from given force constants (14 atoms): 13 s on 4 vCPUs (Intel Xeon).", "phonopy, phonon density of states from given force constants (14 atoms): 6 s on 4 vCPUs (Intel Xeon).", "phonopy, phonon dispersion from given force constants (14 atoms): 1 s on 4 vCPUs (Intel Xeon).", "Together these used 152 vCPU-hours."]}}